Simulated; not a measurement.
{"formula": "Fe3Pt12Cu", "space_group": "P4/mmm", "property": "plasma frequency and Fermi velocity", "method": {"name": "r²SCAN", "program": "The DFT code and BoltzTraP2 26.3.1", "known_error": "In our tests on 28 metals, its plasma frequencies missed the measured ones by 13% in the median and were mostly too high, most of all in the magnets Fe and FeSn, at 1.7 and 2.6 times the measured."}, "notes": ["The sums over the Fermi surface are at 300 K, without spin–orbit coupling. The plasma frequency is Drude's, unscreened. All electrons are taken to have one mean free path λ, which isn't calculated. Correlations that make electrons heavier are left out.", "These are the figures of the magnetic order that is given, and can change much with that order.", "The remaining notes are on the crystal's structure and ground state.", "r²SCAN puts the magnetic metals Cr, Fe and Co too low in energy beside many of their compounds, so one that has been made can seem unstable, most of all where that element is among its competing phases.", "r²SCAN can give a metal moments that are too large, or that the real one lacks, and can choose the wrong order."], "caution": "Some of these results are doubtful; see the notes after them.", "values": {"plasma_frequency_eV": 5.09, "rms_fermi_velocity_1e5_m_per_s": 4.44, "resistivity_times_mean_free_path_1e-16_ohm_m2": 10.1, "lowest_plasma_frequency_eV": 4.69, "highest_plasma_frequency_eV": 5.28, "resistivity_times_mean_free_path_along_best_axis_1e-16_ohm_m2": 9.23, "resistivity_times_mean_free_path_along_worst_axis_1e-16_ohm_m2": 12.5, "spin_polarisation_of_current_percent": 39}, "structure": {"cell": {"a": 3.887, "c": 15.483}, "sites": [["Fe", "1a", 0, 0, 0], ["Fe", "2g", 0, 0, 0.2545], ["Pt", "1c", 0.5, 0.5, 0], ["Pt", "1d", 0.5, 0.5, 0.5], ["Pt", "2h", 0.5, 0.5, 0.2499], ["Pt", "4i", 0, 0.5, 0.1253], ["Pt", "4i", 0, 0.5, 0.3747], ["Cu", "1b", 0, 0, 0.5]], "relaxed_in": "r²SCAN", "starting_structure": "a calculated one from the Alexandria database"}, "ground_state": {"method": "r²SCAN", "program": "dft", "energy_above_hull_meV_per_atom": 3, "magnetic_order": "ferromagnetic"}, "notes_on_the_results": {"notes": ["The plasma frequency is 5.28 eV in the ab plane and 4.69 along c, with a root mean square of 5.09.", "The resistivity times λ is 9.23 × 10⁻¹⁶ Ω m² in the ab plane and 12.5 along c, with a harmonic mean of 10.1.", "The mean plasma frequency is 4.25 eV for the majority spin and 2.81 eV for the minority spin, which add in squares. In these sums the two spins have 0.34 and 0.39 states per eV and atom, with root-mean-square velocities of 5.44 and 3.35 × 10⁵ m/s. With one relaxation time, the current's spin polarisation is 39%, in favour of the majority spin.", "A check of the slopes at some points suggests that the interpolation makes the plasma frequency about 5% too low."]}, "run_times": {"this_property": ["r²SCAN single point with band energies, 80 runs (16 atoms, 1,152 k-points, spin-polarised): from 43 s (bands at 44 k-points) to 4.7 min (bands at 259 k-points) on 16 vCPUs, summing to 2.6 h.", "BoltzTraP2, band interpolation and Boltzmann transport, 5 runs (16 atoms): from 11 s (30 bands, 44 irreducible k-points) to 44 s (30 bands, 1,467 irreducible k-points) on 4 vCPUs (AMD EPYC), summing to 2.0 min.", "BoltzTraP2, band interpolation and Boltzmann transport, 2 runs (16 atoms, 30 bands): 1.8 min (3,876 irreducible k-points) and 10 min (10,584 irreducible k-points) on 32 vCPUs (AMD EPYC).", "Together these used 49 vCPU-hours."]}}